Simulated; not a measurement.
{"formula": "MgBr2", "space_group": "P-3m1", "property": "an error bar on a formation energy", "method": {"name": "BEEF-vdW's ensemble, starting from the crystal as relaxed in r²SCAN+rVV10", "program": "VASP 6.6.1", "settings": {"compare": "elements"}, "run_in": "BEEF-vdW", "as_run": ["Energies in BEEF-vdW, by VASP. Each spread is one standard deviation over its ensemble of functionals, with the structures and densities held.", "The crystal was relaxed again in BEEF-vdW, and its volume grew by 10.7%."], "by_quantity": ["formation energy: BEEF-vdW, with its ensemble's spread"], "in_general": "The crystal, its elements and competing phases are relaxed in BEEF-vdW, a trained functional with an ensemble of variants (Wellendorff et al., 2012). Of our 124 nonmagnetic compounds, 65% had a measured enthalpy within one spread. BEEF-vdW's formation enthalpies were 0.18 eV per atom too shallow for insulators, 0.12 for carbides, nitrides and borides, and about right for intermetallics. The spread misses errors that all variants share, as in NiO. VASP gives the energies, their parts, forces and stresses, and ASE makes the ensemble's members from the parts. Our own scripts step the structures to their minima, take differences between phases, and work out the members' spread and shares."}, "notes": ["Energies in BEEF-vdW, by VASP. Each spread is one standard deviation over its ensemble of functionals, with the structures and densities held.", "It wasn't set against any competing phase."], "caution": "Some of these results are doubtful; see the notes after them.", "structure": {"cell": {"a": 3.828, "c": 6.262}, "sites": [["Mg", "1a", 0, 0, 0], ["Br", "2d", "1/3", "2/3", 0.2395]], "relaxed_in": "r²SCAN+rVV10", "starting_structure": "a calculated one from the Materials Project"}, "values": {"formation_energy_in_BEEF-vdW_in_eV_per_atom": "-1.536 (relaxed again to a volume 11% larger than its ground state's)", "spread_of_the_formation_energy_over_BEEF-vdW's_ensemble_in_eV_per_atom": "0.156 (relaxed again to a volume 11% larger than its ground state's)"}, "notes_on_the_results": {"notes": ["The crystal was relaxed again in BEEF-vdW, and its volume grew by 10.7%.", "Formation energy: −1.536 eV per atom, with a spread of 0.156, from hcp Mg (space group P6_3/mmc) and solid Br₂ (space group Cmce).", "In BEEF-vdW the crystal relaxed again to a volume 11% larger than its ground state's. So a difference from a value for the ground state's structure may be partly the structure's."], "on_the_method": {"uncertainty_of_the_calculation": {"formation energy": "0.16 eV per atom"}}}, "run_times": {"this_calculation": ["VASP, BEEF-vdW single point (3 atoms, 75 k-points, light settings): 16 s on 16 vCPUs (AMD EPYC).", "The learned potential PET-OMat, finite-difference Hessian to precondition DFT's relaxation, 2 runs (3 atoms): 10 to 11 s each on 4 vCPUs (AMD EPYC).", "VASP, BEEF-vdW relaxation, 2 runs (3 atoms): 37 s (288 k-points, 3 steps) and 47 s (75 k-points, 5 steps) on 16 vCPUs.", "VASP, BEEF-vdW single point with its error ensemble, 3 runs: from 16 s (3 atoms, 288 k-points) to 30 s (4 atoms, 144 k-points) on 16 vCPUs (AMD EPYC), summing to 72 s.", "Together these used 47 vCPU-minutes."]}}